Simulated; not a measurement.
{"step": "IrF6* + H* → IrF5* + HF*", "covered_by": "H*, 16 in the cell, or 10.2 a nm²", "face": "IrSi(011)", "about": "Part of a network of reactions for the thermal atomic layer deposition of IrSi on itself. The slab was cut from the crystal at rev-vdW-DF2's lattice (a = 5.556, b = 3.295, c = 6.265 Å), and is 7.4 Å thick, with its lowest 50% of atoms held and Si outermost. In rev-vdW-DF2 it had the lowest surface energy, by only 1 to 3%, of 38 endings of 9 low-index faces that aren't polar, each in its smallest cell, at chemical potentials midway between those of the film's equilibria with its two neighbouring solids. In rev-vdW-DF2's tests of this slab with Cl, CO and an adatom, a finer k-mesh than the energies' moved an energy of adsorption by up to 0.03 eV (1.6%), and more held layers by 0.07 eV (4.1%), where the percentages are of those energies' mean size.", "method": "Plane-wave PAW DFT in our DFT code. rev-vdW-DF2 made the structures and vibrations, from starts that learned potentials proposed, and r²SCAN+rVV10, optB88-vdW and RPBE are single points on those structures. optB88-vdW is close kin to rev-vdW-DF2, so their agreement shows little. RPBE has no dispersion, so it binds large fragments too weakly, to the slab and to each other. A star marks what is adsorbed. Energies are electronic, with no zero-point energy unless they say so. PET-MAD ran with D3 dispersion. The slab is Ir48Si48, with its lowest 48 atoms held, in a cell of 1.57 nm² by 25 Å, with a dipole correction. Its k-mesh is 2×2 shifted for structures and 2×2 shifted for energies, which are extrapolated from a Gaussian smearing of 0.2 eV. Each energy had a search for lower electronic states. rev-vdW-DF2's also tested for a magnet, and the other methods have spin only where it found one. In a bond or a structure the slab's atoms are marked (s) and the layer's (l), and z is from the slab's highest atom under the layer alone. Atoms count as bonded within 1.22 times the sum of their covalent radii plus 0.1 Å, and hollows of different stacking aren't told apart. Wavenumbers are with the slab held still, so by the reduced mass the stretch of a bond to one of its atoms is too low, by up to about half where that atom is much the lighter. The layer is held still too, so the stretch of a heavy atom's bond to one of its light atoms can be several times too low. The layer's copies are spectators, and whatever the equation names is added to them. Every structure has that same count, which stay whole on the slab but are arranged anew, and its energy is taken against the layer alone, as its own search arranged it, which needn't be the lowest way. What is added can squeeze the spectators into the rest of a small cell, which can cost more than on a wide face at this coverage. Only a metal atom that is added, bare or in a complex, may bond to spectators, and not if one of its ligands is their like. Any other bond to one counts as another species, and so as another step. Whether such a layer would form, or last at a process's temperature, isn't tested here. Each reactant and product is at its lowest found, in a cell of its own with the whole layer. But IrF6* was sought by landing the free molecule, so a lower form may lie behind a barrier. A path may pass through such a form, and the values still count from the given one.", "the_layer_alone_in_rev-vdW-DF2": {"copies_by_their_bonds": {"H to 1 Si": 8, "H to 1 Ir": 8}}, "search": "The learned potential PET-MAD began 36 scans and 80 guesses with the bonds half made, and refined the lowest. DFT tried 1 of its lowest paths, and a lower one may exist. Moves between sites, of the spectators too, are taken to be faster than the step.", "known_errors": ["Against 15 barriers of small molecules on Ru, Rh, Ir and NiAl, derived from measurements (three are those of functionals that match molecular beams, one of them RPBE), the mean absolute error was 0.41 eV (46% of the mean size) in rev-vdW-DF2, 0.50 (55%) in r²SCAN+rVV10, 0.35 (39%) in optB88-vdW and 0.16 (18%) in RPBE. On average rev-vdW-DF2 put the 7 from the gas 0.56 eV (77%) too low, the 5 splittings on the surface 0.29 eV (31%) too low and the 3 recombinations 0.28 eV (22%) too high. In rev-vdW-DF2, 29 differences between them of over 0.2 eV (0.87 on average) were 58% off, and 86% had the right sign. So rev-vdW-DF2 missed our pass mark (0.2 eV and 25%, with differences under 50% off and 85% right in sign). RPBE met it. Trends between faces are barely tested. No measured case had a halogen, a precursor or a large ligand, or was on Mo or a silicide.", "In all 26 whole reactions that were checked against tabulated enthalpies (of metal halides, carbonyls and RuO₄), all four methods put the way from the gaseous precursor to the film too far uphill, by a mean 1.6 to 1.9 eV a molecule (47% to 57% of the mean size). Their spread doesn't show this error, and how it's shared among the steps is unknown.", "That check is of clean faces. Among spectators only two values were checked, water's binding among O on Ru and CO's barrier to burning among O on Rh (with 0.44 of a layer, against the measured 0.5), and the mean absolute error was 0.18 eV (20% of the mean size) in rev-vdW-DF2, 0.33 (37%) in r²SCAN+rVV10, 0.18 (21%) in optB88-vdW and 0.27 (30%) in RPBE. These are too few for a pass.", "A lower arrangement may exist. A fragment that is no step's reactant has seldom had such a start.", "Of 161 random states and tops on covered faces, a search twice as long from another seed found one lower by over 0.1 eV for 29 (18%), by 1.12 eV at most, and only a higher one for 25. It found one for 1 of the 2 that had none.", "In 14 random cases with no spin in the narrower cells, VASP's r²SCAN+rVV10 gave the saddles' heights over their two ends within 0.008 eV of this program's on average (1.0% of their mean size), and 0.04 eV at worst."], "outcome": "The top is a saddle that was converged on DFT's forces, with a negative curvature along its mode. DFT relaxations from its two sides gave the structures before and after it. Those could stop at 0.05 eV/Å, so either may be a shelf and no true minimum. It's the highest point of a path of several stages, not all of which DFT followed.", "top_above_the_reactants_eV": {"covered": {"rev-vdW-DF2": 1.58, "r²SCAN+rVV10": 1.86, "optB88-vdW": 1.5, "RPBE": 1.35, "range": "0.51 eV, 32% of their mean size (0.36 eV without RPBE)"}}, "rates": {"about": "By transition-state theory, at kT/h over the highest in free energy of the top and the two sides, with no tunnelling, diffusion or count of equivalent paths. Where two fragments meet, a constant is per site, and is to be multiplied by both coverages. The adsorbate's atoms vibrate harmonically on a rigid slab, with imaginary modes and those under 50 cm⁻¹ raised to that, which understates the entropy of what is loosely bound. They leave out the layer's own vibrations and the entropy of its arrangements. The products apart have no energy here, so no rise to them is counted.", "°C": [200, 300, 400], "forward": {"rev-vdW-DF2_zero_point_change_to_the_top_eV": 0.0, "rev-vdW-DF2_prefactor_over_the_top_at_300_°C_per_s": "8.0e+13", "log10_rate_constant_per_s": {"rev-vdW-DF2": [-3.1, 0.0, 2.1], "r²SCAN+rVV10": [-6.1, -2.5, 0.0], "optB88-vdW": [-2.2, 0.7, 2.7], "RPBE": [-0.6, 2.0, 3.8], "range": [5.5, 4.5, 3.8], "range_without_RPBE": [3.9, 3.2, 2.7]}}}, "in_rev-vdW-DF2": {"apart": {"IrF6*": "F to 1 Si (×2)", "H*": "H to 1 Ir"}, "along_the_path": {"before": {"eV_against_the_top_on_the_structures_mesh": -0.38, "parting_Ir1–F6_Å": 2.18, "forming_F6–H8_Å": 0.98, "bonded": "F to 1 Si (×2)"}, "top": {"eV_against_the_top_on_the_structures_mesh": 0.0, "parting_Ir1–F6_Å": 2.82, "forming_F6–H8_Å": 0.96, "bonded": "F to 1 Si (×2)"}, "after": {"eV_against_the_top_on_the_structures_mesh": -0.68, "parting_Ir1–F6_Å": 3.03, "forming_F6–H8_Å": 1.01, "bonded": "F to 1 Si (×2)"}}, "at_the_top": {"bonds_to_the_slab_Å": {"F2–Si(s)": [1.67], "F4–Si(s)": [1.67]}, "own_bonds_Å": {"Ir1–F2": 2.27, "Ir1–F3": 1.88, "Ir1–F4": 2.26, "Ir1–F5": 1.9, "Ir1–F7": 1.88, "F6–H8": 0.96}, "bader_charge_e": -1.73, "bader_charges_e": {"Ir1": 1.54, "F2": -0.82, "F3": -0.51, "F4": -0.82, "F5": -0.53, "F6": -0.71, "F7": -0.51, "H8": 0.62}, "work_function_eV": {"the_layer_alone": 5.08, "with_it": 6.19}, "wavenumbers_cm-1": "146i 26 40 56 68 88 101 104 122 162 167 196 226 231 260 273 299 355 538 544 595 621 645 3307", "to_the_nearest_spectators_Å": ["F5–H(l) 2.14", "F6–H(l) 2.49", "F6–H(l) 2.52"], "structure_Å": "Ir1 0.00 0.00 2.90; F2 -1.73 -0.88 1.70; F3 -0.67 -1.32 4.05; F4 1.11 1.51 1.63; F5 -1.22 1.45 2.70; F6 1.49 -2.30 2.25; F7 1.52 0.37 3.93; H8 1.11 -1.62 1.69; Si(s) -1.64 -0.98 0.04; Si(s) 0.96 1.57 -0.03; H(l) -1.62 1.53 0.60; H(l) 3.15 -4.01 1.53; H(l) 3.23 -1.53 0.59"}}, "notes": ["Past the top further bonds part, to give IrF4* + HF* + F*, so the path doesn't end at the equation's products."], "doubts": ["Some of these results are doubtful; see the notes after them."], "notes_on_the_results": {"doubts": ["On PET-MAD 21 of 112 starts of IrF6* on the clean face broke up, so it may split as it lands. Its state is only the lowest that stayed whole.", "The new bond has already formed in the minimum before this top. DFT didn't follow the way there, so the barrier may be too low."]}, "run_times": ["a search for a fragment's layers with the learned potential PET-MAD (133 atoms): 2,887 s on 16 vCPUs (AMD EPYC).", "anneals by molecular dynamics, and relaxations with a learned potential, and not DFT (112 atoms): 94 s on one shared H100.", "relaxations with a learned potential, and not DFT (112 atoms): 1 s on one shared H100.", "rev-vdW-DF2 relaxation of a slab in our DFT code, 4 runs (112 atoms): 89 to 126 s each on 16 vCPUs (AMD EPYC).", "rev-vdW-DF2 single point on a slab in our DFT code, with a search for lower electronic states, 4 runs (112 to 120 atoms): 82 to 308 s each on 16 vCPUs (AMD EPYC, Intel Xeon).", "a search for a fragment's poses with the learned potential PET-MAD (103 atoms): 620 s on 16 vCPUs (AMD EPYC).", "a search for a step's saddles with the learned potential PET-MAD, 2 runs (104 to 120 atoms): 2,316 to 7,958 s each on 16 vCPUs (Intel Xeon).", "a search for a fragment's poses among spectators with the learned potential PET-MAD (119 atoms): 513 s on 16 vCPUs (Intel Xeon).", "rev-vdW-DF2 search for a saddle and its ends in our DFT code, with the learned potential PET-MAD choosing the steps (120 atoms): 957 s on 16 vCPUs (AMD EPYC).", "r²SCAN+rVV10 single point on a slab in our DFT code, with a search for lower electronic states, 2 runs (112 to 120 atoms): 144 to 231 s each on 16 vCPUs (AMD EPYC, Intel Xeon).", "optB88-vdW single point on a slab in our DFT code, with a search for lower electronic states, 2 runs (112 to 120 atoms): 68 to 88 s each on 16 vCPUs (Intel Xeon).", "RPBE single point on a slab in our DFT code, with a search for lower electronic states, 2 runs (112 to 120 atoms): 35 to 64 s each on 16 vCPUs (Intel Xeon).", "rev-vdW-DF2 force constants of an adsorbate by finite differences in our DFT code, 2 runs (120 atoms): 467 to 477 s each on 16 vCPUs (AMD EPYC)."]}